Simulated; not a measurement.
{"formula": "Rb2NaAsBr6", "space_group": "P2_1/c", "property": "effective masses", "method": {"name": "r²SCAN+rVV10 without spin–orbit coupling or phonons, as the bare bands' conductivity masses, averaged over each edge's carriers at 300 K", "program": "The DFT code and BoltzTraP2 26.3.1", "known_error": "We have no test on bands as narrow as its holes', whose masses depend strongly on the functional, and whose real carriers often hop as small polarons, while in our tests the electrons' masses of 12 semiconductors were 8% off HSE06's."}, "notes": ["A carrier's mass is the harmonic mean over directions.", "The distance to the next band is the least at one k-point, among the states within 0.1 eV of the edge.", "Coordinates of k are in the reciprocal axes of the conventional cell.", "The remaining notes are on the crystal's structure and ground state.", "The gap of a halide in r²SCAN+rVV10 is typically 25 to 35% too narrow, by our tests."], "values": {"electron_mass_mₑ": 0.69, "electron_masses_by_direction_mₑ": {"along b": 0.59, "at 6° from the normal to the ab plane": 0.64, "at 6° from a": 0.91}, "electron_density_of_states_mass_mₑ": 0.95, "effective_density_of_conduction_states_at_300_K_per_cm3": 2.3e+19, "conduction_bottom_at": "zone-boundary point k = (0.5, 0, −1)", "distance_to_the_next_conduction_band_eV": 0.0, "hole_mass_mₑ": 3.8, "hole_masses_by_direction_mₑ": {"normal to the ab plane": 2.2, "along b": 5.3, "along a": 6.4}, "hole_density_of_states_mass_mₑ": 6.0, "effective_density_of_valence_states_at_300_K_per_cm3": 3.7e+20, "valence_top_at": "Γ", "distance_to_the_next_valence_band_eV": 0.0}, "structure": {"cell": {"a": 7.546, "b": 7.737, "c": 13.296, "beta": 124.8}, "sites": [["Rb", "4e", 0.2687, 0.0597, 0.7505], ["Na", "2a", 0, 0, 0], ["As", "2d", 0.5, 0, 0.5], ["Br", "4e", 0.1976, -0.0013, 0.2611], ["Br", "4e", 0.2465, 0.6921, 0.0336], ["Br", "4e", 0.3381, 0.2144, 0.0285]], "relaxed_in": "r²SCAN+rVV10", "starting_structure": "a calculated one from the Alexandria database"}, "ground_state": {"method": "r²SCAN+rVV10", "program": "dft", "energy_above_hull_meV_per_atom": 28, "magnetic_order": "none"}, "run_times": {"this_property": ["r²SCAN+rVV10 single point with band energies, 5 runs (20 atoms, 18 k-points): from 10 s (bands at 32 k-points) to 47 s (bands at 320 k-points) on 16 vCPUs (Intel Xeon), summing to 3.0 min.", "r²SCAN+rVV10 single point with band energies (20 atoms, 18 k-points, bands at 1 k-point): 15 s on 4 vCPUs (Intel Xeon).", "BoltzTraP2, band interpolation and Boltzmann transport (20 atoms, 7 bands, 476 irreducible k-points): 4 s on 4 vCPUs (AMD EPYC).", "Together these used 50 vCPU-minutes."]}}